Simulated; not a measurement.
{"formula": "BaV2TeO8", "space_group": "P2_1/c", "property": "point defect", "of": {"defect": "F on O's site", "site": ["O", "4e", 0.3737, 0.543, 0.9543]}, "method": {"name": "HSE06 supercell at one k-point, with the atoms held where r²SCAN left them after a search in PBEsol, and corrected for its size", "program": "VASP 6.6.1, with our DFT code for the band gap and the permittivities, and pydefect 0.10.1 for the correction"}, "notes": ["Only the nearest neighbours are listed, so longer bonds may be left out.", "In such a compound of V, HSE06's gap may be too wide as well as too narrow, and the levels' depths err with it.", "The remaining notes are on the crystal's structure and ground state.", "In our tests on thirteen oxides of pentavalent V, the gap in r²SCAN was from 13% narrower than the measured one to 30% wider, and more often wider."], "caution": "Some of these results are doubtful; see the notes after them.", "values": {"host_band_gap_eV": 3.88, "stable_charges": [1, 0], "transition_levels": [{"charges": "+1/0", "above_valence_band_eV": 2.0, "below_conduction_band_eV": 1.88}]}, "structure": {"cell": {"a": 9.675, "b": 5.625, "c": 14.302, "beta": 111.8}, "sites": [["Ba", "4e", 0.2533, 0.1867, 0.161], ["V", "4e", 0.0185, 0.1508, 0.3649], ["V", "4e", 0.494, 0.1595, 0.4124], ["Te", "4e", 0.2161, 0.6666, 0.4079], ["O", "4e", 0.0674, 0.1277, 0.2662], ["O", "4e", 0.0749, 0.6202, 0.937], ["O", "4e", 0.1043, 0.0994, 0.941], ["O", "4e", 0.1638, 0.6712, 0.1733], ["O", "4e", 0.3457, 0.6126, 0.5439], ["O", "4e", 0.3626, 0.1372, 0.8595], ["O", "4e", 0.3737, 0.543, 0.9543], ["O", "4e", 0.487, -0.0103, 0.6807]], "relaxed_in": "r²SCAN", "starting_structure": "a measured one from the Crystallography Open Database"}, "ground_state": {"method": "r²SCAN", "program": "our DFT code", "energy_above_hull_meV_per_atom": 3, "magnetic_order": "none"}, "notes_on_the_results": {"notes": ["Charges from +1 to −1 were calculated, in a supercell of 96 atoms whose images lie 11.2 Å apart. There, at one mean-value k-point, away from Γ, VASP relaxed 13 defect structures with PBEsol, and then, with r²SCAN, the best at each charge that the defect held. A relaxation stops, often at its first step in the second functional, once it is predicted to gain under 4 meV more in the first or 8 meV in the second, and that gain is counted. One that runs out of steps may have up to 50 meV left. The size correction (after Kumagai and Oba) uses a static permittivity of 8 to 21 by axis. Of three sites it is on the one that is lowest at a charge of +1, by 0.06 and 0.31 eV in PBEsol. Its other charges were started only there, and on another site its levels may differ. Of the eight sites that O has, only three were calculated.", "VASP then ran HSE06 on two of the defect's structures and on the perfect cell, with the atoms held. Those are the states that were stable in r²SCAN or might become so, and the hybrid hasn't tested any other charge. The valence-band top is the perfect cell's highest level, moved by r²SCAN's step from its k-point to the true top, and the gap of 3.9 eV is HSE06's by our DFT code. These values leave out spin–orbit coupling, which hardly changes the ground state's gap.", "As the Fermi level rises through the gap, the defect's charge goes from +1 to 0. (+1/0) lies 2.00 eV above the valence-band top and 1.88 eV below the conduction-band bottom. No negative state was found to be stable in the gap.", "Counting from the valence-band top, the study from r²SCAN's energies, in the same gap, has (+1/0) at 2.27 eV.", "At a charge of +1, it has 2 V at 1.99 to 2.15 Å and 1 O at 2.35 Å, where O had 2 V at 1.88 to 1.97 Å, 1 Te at 2.16 Å and 1 O at 2.35 Å (of which 1 Te is now 2.47 Å away), and lies 0.3 Å off the site. At a charge of 0, with one unpaired electron and 86% of the atoms' spin on one V, it has 2 V at 1.96 to 2.22 Å, where O had 2 V at 1.88 to 1.97 Å and 1 Te at 2.16 Å (of which 1 Te is now 2.62 Å away), and lies 0.6 Å off the site.", "At a charge of 0, HSE06 leaves a force of 0.8 eV/Å, net of any in the perfect cell, on an atom, so that state might gain up to some tenths of an eV by relaxing.", "At a charge of −1 the extra electrons spread widely from each of the search's usual starting structures that settled in PBEsol, whose conduction band lies too low. A DX centre isn't ruled out."], "on_the_method": {"known_error": "Twenty donors' levels were 0.13 eV from measured ones on average, but the eight deeper than 0.1 eV were 0.3 off and the worst 1.2."}}, "run_times": {"this_property": ["Our DFT code, r²SCAN single point (48 atoms, 12 k-points): 24 s on 4 vCPUs (AMD EPYC).", "Our DFT code, HSE06 single point with band energies (48 atoms, 12 k-points, bands at 1 k-point): 4.2 min on 32 vCPUs (AMD EPYC).", "Our DFT code, r²SCAN single point with band energies (48 atoms, 30 k-points, bands at 4 k-points): 15 s on 16 vCPUs (AMD EPYC).", "Our DFT code, r²SCAN DFPT Γ-point phonons, permittivity and Born charges with their ground state (48 atoms, 24 k-points, further k-points of its own for the field's response): 4.9 min on 16 vCPUs (AMD EPYC).", "pydefect, finite-size charge corrections, 13 runs: 2 to 3 s each on 4 vCPUs, summing to 33 s.", "Its runs, timed or not, include those on the perfect crystal, and the semilocal search for the defect's structures."]}}